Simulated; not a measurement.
{"formula": "ZrIr6Zn5", "space_group": "Cmmm", "property": "orbital make-up of the electronic states", "method": {"name": "r²SCAN, with Löwdin's projections of the states", "program": "our DFT code", "known_error": "In our tests on 61 crystals, our DFT code and VASP agreed within 0.05 eV on a centre and 1 point on a share nine times in ten, but another choice of orbitals often changes a share by 10 to 60% of itself, and typically moves a centre by 0.1 eV, or by 0.3 for an early metal's d and 0.7 for a metal's p."}, "notes": ["Our DFT code projects the states on free atoms' orbitals, made orthogonal by Löwdin's method, and our own script averages over energy, so counts and shares are approximate.", "A shell's centre is the mean energy of the middle 80% of its filled states, over all its element's atoms, and its marks are the means around their 10% and 90% points. Its count includes its share of the bonds, so a formally empty shell has one too.", "In our tests against measurement (in arXiv:1505.05245 and arXiv:2007.11150), r²SCAN put the d states of Zn and Cd 1.6 to 3.2 eV too high.", "Energies are from the Fermi level, and states are counted down to −12 eV, or −17 for Zr 4d and Zn 3d. A shell may have gaps between its marks, so its centre is a mean and needn't be a level. Weight in a distant band can pull a mark far out, and the centre too.", "Densities of states are of both spins, and are converged to about 5%, except beside narrow peaks and in dips. Those at the Fermi level are averaged over about 0.1 eV, so beside a steep edge they take in its tail.", "The rest of the states lies in shells that aren't named, such as most elements' outer s, or in no orbital, as between the atoms. Most metals' empty p shells aren't projected on, so their neighbours' counts and shares take in part of that weight.", "These states are calculated without spin–orbit coupling, which would split Ir 5d."], "structure": {"cell": {"a": 4.318, "b": 12.888, "c": 6.128}, "sites": [["Zr", "2a", 0, 0, 0], ["Ir", "4l", 0, 0.5, 0.2633], ["Ir", "8n", 0, 0.1721, 0.2556], ["Zn", "2d", 0, 0, 0.5], ["Zn", "4i", 0, 0.3352, 0], ["Zn", "4j", 0, 0.3354, 0.5]], "relaxed_in": "r²SCAN", "starting_structure": "a calculated one from the Alexandria database"}, "values": {"filled_shells": {"Zr 4d": {"electrons_per_atom": 3.1, "centre_eV": -3.35, "lower_mark_eV": -6.2, "upper_mark_eV": -1.3}, "Ir 5d": {"electrons_per_atom": 8.3, "centre_eV": -2.49, "lower_mark_eV": -5.4, "upper_mark_eV": -0.7}, "Zn 3d": {"electrons_per_atom": 9.9, "centre_eV": -6.91, "lower_mark_eV": -7.4, "upper_mark_eV": -5.7}}, "states_at_the_fermi_level_per_eV_per_atom": 0.38, "mean_states_per_eV_per_atom_in_ranges_from_the_fermi_level": {"−1.5 to 0 eV": 0.97, "−0.3 to 0 eV": 0.45, "0 to 0.3 eV": 0.34, "0 to 1.5 eV": 0.23}, "shares_at_the_fermi_level_percent": {"Ir 5d": 63, "Zr 4d": 6, "Zn 3d": 3, "the rest": 28}, "states_at_the_fermi_level_per_eV_per_atom_of_its_element": {"Zr 4d": 0.25, "Ir 5d": 0.48, "Zn 3d": 0.024}}, "ground_state": {"method": "r²SCAN", "program": "our DFT code", "energy_above_hull_meV_per_atom": 71, "magnetic_order": "none"}, "notes_on_the_results": {"notes": ["Within 1.5 eV of the Fermi level the density of states, per eV and atom and averaged over about 0.1 eV, is highest (1.26) at −0.85 eV. Within 1.5 eV of the Fermi level it is lowest (0.12) at +1.05 eV."]}, "run_times": {"this_property": ["Our DFT code, r²SCAN single point with density of states (12 atoms, 486 k-points, 2,816-point k-mesh for the density of states): 53 s on 16 vCPUs (Intel Xeon)."]}}